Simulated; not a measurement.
{"formula": "Li2PuF6", "space_group": "P-31m", "property": "effective masses", "method": {"name": "r²SCAN without spin–orbit coupling or phonons, as the bare bands' conductivity masses, averaged over each edge's carriers at 300 K", "program": "The DFT code and BoltzTraP2 26.3.1"}, "notes": ["A carrier's mass is the harmonic mean over directions.", "The distance to the next band is the least at one k-point, among the states within 0.1 eV of the edge.", "A density-of-states mass is that of one band with both spins which would hold as many carriers.", "The moments are held in their order, which a real crystal may have lost at 300 K. Another order, even of nearly the same energy, can halve or double a heavy mass.", "Values are capped at 50 mₑ. A heavier mass is only rough, and the interpolation's noise can make it far too light.", "In reality an actinide's 5f bands are much changed by spin–orbit coupling and by correlation, which are left out, so the figures for any edge that is made of them are only a rough guide.", "Coordinates of k are in the reciprocal axes of the conventional cell.", "The remaining notes are on the crystal's structure and ground state.", "A partly filled 5f shell has several states in r²SCAN, and a calculation can end in one that is up to 0.1 eV per atom above the lowest, with another gap and another ranking of the magnetic orders.", "r²SCAN puts the filled 5f levels of plutonium too high and the empty ones too low, so the real gap may be much wider than r²SCAN's, as it was by 1.5 to 2 eV in our tests of three dioxides.", "r²SCAN can choose the wrong magnetic order, or give one to a crystal that really has none."], "caution": "Some of these results are doubtful; see the notes after them.", "structure": {"cell": {"a": 4.993, "c": 4.946}, "sites": [["Li", "2c", "1/3", "2/3", 0], ["Pu", "1b", 0, 0, 0.5], ["F", "6k", 0.3435, 0, 0.2302]], "relaxed_in": "r²SCAN", "starting_structure": "a calculated one from the Open Quantum Materials Database"}, "values": {"electron_mass_mₑ": 47, "electron_masses_by_direction_mₑ": {"in the ab plane": "over 50", "along c": 34}, "electron_density_of_states_mass_mₑ": 19, "effective_density_of_conduction_states_at_300_K_per_cm3": 2e+21, "conduction_bottom_at": "near k = (0.67, −0.33, 0.21)", "distance_to_the_next_conduction_band_of_its_spin_eV": 0.57, "distance_to_the_conduction_bottom_of_the_other_spin_eV": 0.95, "hole_mass_mₑ": 17, "hole_masses_by_direction_mₑ": {"in the ab plane": 31, "along c": 8.9}, "hole_density_of_states_mass_mₑ": 9.6, "effective_density_of_valence_states_at_300_K_per_cm3": 7.5e+20, "valence_top_at": "Γ", "distance_to_the_next_valence_band_of_its_spin_eV": 0.21, "distance_to_the_valence_top_of_the_other_spin_eV": 2.4}, "ground_state": {"method": "r²SCAN", "program": "dft", "energy_above_hull_meV_per_atom": 0, "magnetic_order": "ferromagnetic", "kind_of_order_is_decided_in_this_method": false}, "notes_on_the_results": {"notes": ["Electrons, whose edge lies at a point near k = (0.67, −0.33, 0.21): 59 mₑ in the ab plane and 34.0 along c, with a harmonic mean of 47.3. Their density-of-states mass, that of one band with both spins which would hold as many carriers as all their valleys do, is 18.6 mₑ. At the edge's own wavevector, the next band of its spin lies 0.64 eV higher. Among the states within 0.1 eV of the edge, that vertical distance falls to about 0.57 eV. The other spin's edge lies about 0.95 eV higher.", "The gap of these bands, 1.41 eV, is well under HSE06's, 3.81, so their edges may be other states than the real ones, or have other shapes.", "The remaining notes are on the crystal's structure and ground state.", "The ground state's moments on plutonium are the spins alone, without the orbital moments that spin–orbit coupling brings. The real moments on plutonium, and their order, may be quite different, or they may vanish.", "The magnetic order is undecided, since the lowest states are too close to rank with confidence."], "on_the_method": {"known_error": "We have no test on magnets or on bands as narrow as its electrons' and holes', whose masses depend strongly on the functional, and whose real carriers often hop as small polarons."}}, "run_times": {"this_property": ["r²SCAN single point with band energies, 3 runs (9 atoms, 8×8×8 k-mesh, spin-polarised): from 15 s (bands at 76 k-points) to 22 s (bands at 320 k-points) on 16 vCPUs (AMD EPYC), summing to 57 s.", "r²SCAN single point with band energies, 2 runs (9 atoms, 8×8×8 k-mesh, spin-polarised): 21 s (bands at 1 k-point) and 32 s (bands at 40 k-points) on 4 vCPUs.", "BoltzTraP2, band interpolation and Boltzmann transport (9 atoms, 4 bands, 76 irreducible k-points): 5 s on 4 vCPUs (AMD EPYC).", "Together these used 19 vCPU-minutes."]}}